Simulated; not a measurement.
{"formula": "Ag2MnSnBr6", "space_group": "R-3", "property": "relaxed structure and formation energy", "method": {"name": "r²SCAN+U+rVV10 (U = 1.7 eV on Mn)", "program": "dft", "known_error": "On oxides and halides with a U in our tests, it missed measured formation enthalpies by 0.03 eV per atom and volumes by 2% on average. Its competing phases and elements may have used any of our builds. Put on one zero, their energies agreed within 0.13 meV per atom in nine of ten, but about one magnetic run in fifty ended in another state."}, "notes": ["A learned potential took the relaxation's first steps, and DFT finished it. No distortion of lower symmetry was looked for, except any that an order of spins or orbitals brings, so the crystal may be unstable against one.", "The values with spin–orbit coupling rest on a further run, with no atom moved and the spins started along c. All the others leave it out.", "The hull is built from a list of measured and predicted phases of these elements, in the same method. Most of those were relaxed by a learned potential and then loosely by DFT, which in a few left the potential's cell as it was.", "The energies of the metals with a U, and of O₂, F₂ and Cl₂, each have a shift that is fitted to measured formation enthalpies.", "Our list of phases has no other structure of this formula, so none was compared.", "Its gap is called direct or indirect in the zone of the magnetic cell, which is twice as large as the crystal's primitive cell and folds its bands.", "In our tests on five chlorides and bromides, the gap in r²SCAN with a U was up to 1.5 eV too narrow.", "r²SCAN+U+rVV10 can choose the wrong magnetic order, or give one to a crystal that really has none."], "caution": "Some of these results are doubtful; see the notes after them.", "structure": {"cell": {"a": 6.986, "c": 19.977}, "sites": [["Ag", "6c", 0, 0, 0.3274], ["Mn", "3a", 0, 0, 0], ["Sn", "3b", 0, 0, 0.5], ["Br", "18f", 0.0002, 0.3139, 0.9211]], "relaxed_in": "r²SCAN+U+rVV10 (U = 1.7 eV on Mn)", "before_relaxation": {"source": "a calculated one from the Alexandria database", "space_group": "R3", "cell": {"a": 7.191, "c": 20.191}, "sites": [["Ag", "3a", 0, 0, 0], ["Ag", "3a", 0, 0, 0.413], ["Mn", "3a", 0, 0, 0.6777], ["Sn", "3a", 0, 0, 0.1934], ["Br", "9b", 0.0156, 0.3747, 0.4227], ["Br", "9b", 0.0279, 0.6714, 0.2683]]}}, "values": {"formation_energy_eV_per_atom": -0.759, "energy_above_hull_meV_per_atom": 43, "band_gap_eV": 2.86, "gap_is_direct": true, "least_direct_gap_eV": 2.86, "density_g_per_cm3": 5.13, "volume_Å3_per_atom": 28.14, "magnetic_order": "antiferromagnetic", "kind_of_order_is_decided_in_this_method": true, "net_moment_μB_per_formula_unit": 0.0, "formation_energy_with_spin_orbit_eV_per_atom": -0.752, "band_gap_with_spin_orbit_eV": 2.79, "dimensions_of_bonding": 3, "is_polar": false, "nearest_neighbours_Å": {"Mn–Br": 2.7, "Ag–Br": 2.81, "Sn–Br": 2.97}, "neighbours": {"Ag": "6 Br (3 at 2.81 and 3 at 2.94 Å) [AgBr₆ octahedron, angles 84 to 95°]", "Mn": "6 Br at 2.70 Å [MnBr₆ octahedron]", "Sn": "6 Br at 2.97 Å [SnBr₆ octahedron]", "Br": "1 Mn at 2.70 Å, 2 Ag at 2.81 and 2.94 Å and 1 Sn at 2.97 Å"}, "shortest_distances_of_other_pairs_Å": {"Ag–Sn": 3.45}, "lowest_mixture_of_other_formulas": [{"formula": "AgBr", "space_group": "Fm-3m", "share_of_atoms": 0.4, "formation_energy_eV_per_atom": -0.436, "structure_is_from": "the Materials Project"}, {"formula": "MnBr2", "space_group": "P-3m1", "share_of_atoms": 0.3, "formation_energy_eV_per_atom": -1.259, "structure_is_from": "the Materials Project"}, {"formula": "SnBr2", "space_group": "Pnma", "share_of_atoms": 0.3, "formation_energy_eV_per_atom": -0.832, "structure_is_from": "the Materials Project"}], "energy_above_that_mixture_meV_per_atom": 43}, "notes_on_the_results": {"notes": ["The crystal's relaxation moved far from the starting structure.", "The crystal's relaxation began in space group R3 with 10 atoms in the primitive cell, and ended within 0.03 Å of the higher symmetry of space group R-3.", "Through its 6 Br, Ag shares a face with 1 Sn, edges with 3 Ag and 3 Mn, and corners with 3 Sn. Through its 6 Br, Mn shares edges with 6 Ag, and corners with 6 Sn. Through its 6 Br, Sn shares faces with 2 Ag, and corners with 6 Ag and 6 Mn.", "The formation energy is relative to fcc Ag, Mn's fitted energy, grey Sn and solid Br₂.", "Occupations of the d shells' natural orbitals, out of 1 for each spin, with U = 1.7 eV on Mn: Mn, majority 1.00 × 3, 0.99 × 2 and minority 0.10 × 2, 0.02 × 3."]}, "run_times": {"relaxation_and_ground_state": ["The learned potential PET-OMat, first guess at the structure, which DFT may not use (10 atoms): 18 s on 4 vCPUs (Intel Xeon).", "r²SCAN+U+rVV10 single point, 4 runs (spin-polarised): from 11 s (10 atoms, 25 k-points, light settings) to 28 s (10 atoms, 50 k-points) on 4 vCPUs (Intel Xeon), summing to 73 s.", "r²SCAN+U+rVV10 single point, 2 runs (20 atoms, 16 k-points, spin-polarised, light settings): 17 s each on 16 vCPUs (Intel Xeon).", "r²SCAN+U+rVV10 relaxation, 7 runs (spin-polarised): from 11 s (10 atoms, 50 k-points, 2 steps) to 2.0 min (20 atoms, 100 k-points, 2 steps) on 16 vCPUs (Intel Xeon), summing to 4.8 min.", "r²SCAN+U+rVV10 relaxation, 2 runs (20 atoms, 18 k-points, spin-polarised): 6.4 min (5 steps) and 12 min (7 steps) on 16 vCPUs.", "r²SCAN+U+rVV10 relaxation (20 atoms, 80 k-points, spin-polarised, 2 steps): 6.8 min on 32 vCPUs (Intel Xeon).", "r²SCAN+U+rVV10 single point (20 atoms, 80 k-points, spin-polarised): 4.5 min on 16 vCPUs (Intel Xeon).", "r²SCAN+U+rVV10 single point with band energies, 4 runs (20 atoms, spin-polarised): from 14 s (18 k-points, bands at 10 k-points) to 80 s (100 k-points, bands at 88 k-points) on 16 vCPUs (Intel Xeon), summing to 3.2 min.", "r²SCAN+U+rVV10+SOC single point with band energies (20 atoms, 18 k-points, bands at 10 k-points): 57 s on 16 vCPUs (Intel Xeon).", "Together these used 12 vCPU-hours."]}}